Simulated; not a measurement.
{"formula": "In2GaVO6", "space_group": "R3", "property": "lattice thermal conductivity", "of": {"temperature_K": 300}, "method": {"name": "the phonons' Boltzmann equation with three-phonon, four-phonon and isotope scattering but none by spins, and wave-like tunnelling between branches, on forces from r²SCAN+U", "program": "The DFT code, phono3py 4.13 and FourPhonon 1.3, with our own scripts for the force constants", "known_error": "In our test of r²SCAN near 300 K on 44 crystals that are bonded in three dimensions, it lay typically 13% above single crystals' measured values and 50% above polycrystals', and one in ten was off by a factor of 2. None of those was a metal or a magnet, or held hydrogen."}, "notes": ["In and Ga are ordered here on sites with like surroundings, over which a real sample may mix them at random. The conductivity is the ordered model's. Scattering by disorder is left out, so the disordered alloy's may be several times lower, above all where it mixes unlike masses.", "The conductivity is a mean over directions, for the perfect lattice as it is at 0 K, whether or not that survives to this temperature.", "The force constants were fitted to the forces in 70 randomly displaced supercells, with Born charges found by perturbation theory with PBEsol+U, on the crystal as relaxed in that, with a U of 2.4 eV on V.", "The strongest bonds set the cubic forces' share, which says little of a loosely held atom.", "The carriers' medians are weighted by the heat that each mode carries, and that of the free path needn't be the product of the other two. These medians follow whichever modes still carry the heat, so more scattering can raise them.", "Branches are counted from the lowest at each wavevector.", "The phonons' mesh has 1,089 wavevectors, and a listed mode's share of the heat is that of all its equivalent wavevectors together. The modes nearest Γ also stand for the longer waves that the mesh misses, so their shares, and those of the lowest frequencies, depend on the mesh.", "Tunnelling between branches is in the conductivity, and is left out of the shares of the heat and of the medians.", "An element's sites are numbered in the order in which the structure lists them.", "The heat capacity and the diffusivity too are the vibrations' alone.", "Wavevectors q are in the reciprocal axes of the conventional cell.", "The remaining notes are on the crystal's structure and ground state.", "In our tests on oxides, the gap in r²SCAN with a U missed measured ones by 0.5 eV on average, and was about as often too wide as too narrow.", "r²SCAN+U can choose the wrong magnetic order, or give one to a crystal that really has none."], "values": {"conductivity_W_per_m_K": 7.0, "conductivity_by_axis_W_per_m_K": {"a": 6.7, "b": 6.7, "c": 7.5}, "isotopically_pure_conductivity_W_per_m_K": 7.0, "conductivity_in_100_nm_grains_W_per_m_K": 4.5, "frequency_below_which_heat_is_carried_in_100_nm_grains_cm-1": {"50%": 86, "90%": 205}, "percent_of_heat_by_the_lowest_three_branches_in_100_nm_grains": 78, "lattice_thermal_diffusivity_mm2_per_s": 2.4, "isochoric_heat_capacity_MJ_per_m3_K": 2.89, "heat_carriers": {"median_free_path_nm": 39, "median_speed_km_per_s": 3.2, "median_lifetime_ps": 11, "percent_of_heat_capacity_that_carries_half_the_heat": 0.69}, "frequency_below_which_heat_is_carried_cm-1": {"50%": 67, "90%": 150}, "percent_of_heat_by_frequency_cm-1": {"0 to 25": 7, "25 to 50": 31, "50 to 75": 19, "75 to 100": 21, "100 to 125": 10, "125 to 150": 4, "150 to 175": 2, "175 to 200": 1, "200 to 225": 2, "over 225": 5}, "percent_of_heat_by_branch": {"1": 23, "2": 35, "3": 28, "4": 2, "5": 1, "6": 3, "7 to 30": 8}, "modes_that_carry_the_most_heat": [{"branch": 3, "at": "q = (1/11, 0, 0)", "equivalent_wavevectors": 6, "frequency_cm-1": 46, "speed_km_per_s": 6.9, "lifetime_ps": 30, "percent_of_heat": 7.0}, {"branch": 3, "at": "q = (0, 0, 1/3)", "equivalent_wavevectors": 2, "frequency_cm-1": 50, "speed_km_per_s": 6.0, "lifetime_ps": 60, "percent_of_heat": 5.1}, {"branch": 2, "at": "q = (1/11, 0, 1/3)", "equivalent_wavevectors": 6, "frequency_cm-1": 37, "speed_km_per_s": 3.5, "lifetime_ps": 69, "percent_of_heat": 4.3}, {"branch": 1, "at": "q = (1/11, 0, 0)", "equivalent_wavevectors": 6, "frequency_cm-1": 20, "speed_km_per_s": 3.3, "lifetime_ps": 60, "percent_of_heat": 3.3}, {"branch": 2, "at": "q = (1/11, 0, 0)", "equivalent_wavevectors": 6, "frequency_cm-1": 23, "speed_km_per_s": 3.3, "lifetime_ps": 59, "percent_of_heat": 3.3}, {"branch": 1, "at": "q = (0, 1/11, 1/3)", "equivalent_wavevectors": 6, "frequency_cm-1": 35, "speed_km_per_s": 3.4, "lifetime_ps": 47, "percent_of_heat": 2.8}, {"branch": 3, "at": "q = (1/11, 0, 1/3)", "equivalent_wavevectors": 6, "frequency_cm-1": 67, "speed_km_per_s": 6.1, "lifetime_ps": 12, "percent_of_heat": 2.3}, {"branch": 2, "at": "q = (0, 1/11, 1/3)", "equivalent_wavevectors": 6, "frequency_cm-1": 37, "speed_km_per_s": 3.5, "lifetime_ps": 32, "percent_of_heat": 2.1}], "heat_capacity_weighted_anharmonic_linewidth_percent_of_frequency": 2.4, "cubic_forces_at_classical_thermal_displacements_percent_of_harmonic": 16, "four_phonon_percent_of_heat_carrying_phonons_scattering": 4, "tunnelling_percent_of_conductivity": 6}, "structure": {"cell": {"a": 5.274, "c": 13.899}, "sites": [["In", "3a", 0, 0, 0], ["In", "3a", 0, 0, 0.4988], ["Ga", "3a", 0, 0, 0.2159], ["V", "3a", 0, 0, 0.7142], ["O", "9b", 0.0523, 0.7046, 0.2823], ["O", "9b", 0.0551, 0.3538, 0.7838]], "relaxed_in": "r²SCAN+U (U = 1 eV on V)", "starting_structure": "a calculated one from the Alexandria database"}, "ground_state": {"method": "r²SCAN+U", "program": "dft", "energy_above_hull_meV_per_atom": 51, "magnetic_order": "antiferromagnetic"}, "notes_on_the_results": {"notes": ["The forces are those of the antiferromagnetic state that was calculated, at 0 K. Its spins or orbitals then have less symmetry than the crystal, so the fit averages the force constants over their domains, and misses the harmonic forces by 1.5%. Heat that the spins carry is left out, and so is their scattering of phonons. That scattering would lower the lattice's part, above all where the spins are disordered. In our test at 300 K, MnF₂, MnO and MnTe, and NiO and Fe₂O₃ with a U, came out at 0.7 to 1.4 times their measured conductivities, but Cr₂O₃ at 3.4 times.", "The conductivity would be 4% higher without four-phonon scattering, and unchanged in the relaxation-time approximation.", "Our own correction for the longest sound waves, which phono3py's mesh samples poorly, gives 14% of the conductivity.", "The grains' walls are taken to scatter every phonon. The conductivity in grains includes 0.43 W/(m K) of tunnelling, which was calculated again with the walls' scattering added to the modes' widths.", "Tunnelling isn't calculated again for the mean values without four-phonon scattering and with one isotope of each element, but is held at 0.43 W/(m K).", "By the fitted force constants, the lowest optical mode at Γ is 141 cm⁻¹, moving the atoms mostly along c, with 80% of its kinetic energy on In (48% on In2 and 32% on In1) and 14% on Ga; and the lowest mode of the waves that double the cell, at q = (0, 1/2, 1), is 98 cm⁻¹, with 71% of its kinetic energy on In (41% on In1 and 29% on In2), 13% on Ga and 12% on O. A mode can be low because its atoms are heavy, so these shares needn't show which atom is held most loosely.", "A separate calculation of its harmonic spectrum, by frozen waves, found no imaginary mode at its own wavevectors."]}, "run_times": {"this_property": ["Drawing of randomly displaced supercells: 3 s on 4 vCPUs (AMD EPYC).", "r²SCAN+U single point, 74 runs (spin-polarised): from 26 s (60 atoms, 2×2×2 k-mesh) to 4.2 min (100 atoms, 8 k-points) on 16 vCPUs, summing to 2.2 h.", "PBEsol+U single point, 4 runs (20 atoms, spin-polarised): from 12 s (24 k-points, light settings) to 43 s (48 k-points) on 4 vCPUs (Intel Xeon), summing to 95 s.", "PBEsol+U single point, 2 runs (20 atoms, spin-polarised): 64 s (192 k-points) and 1.7 min (196 k-points) on 16 vCPUs (Intel Xeon).", "PBEsol+U search for the lowest filling of the orbitals, 2 runs (20 atoms, 12 k-points, spin-polarised, light settings): 13 to 38 s each on 4 vCPUs (Intel Xeon).", "PBEsol+U relaxation (20 atoms, 96 k-points, spin-polarised, 6 steps): 34 s on 16 vCPUs (Intel Xeon).", "PBEsol+U single point with band energies, 2 runs (20 atoms, 196 k-points, spin-polarised): 80 s (bands at 29 k-points) and 2.5 min (bands at 285 k-points) on 16 vCPUs (Intel Xeon).", "PBEsol+U DFPT permittivity and Born charges with their ground state (20 atoms, 108 k-points, further k-points of its own for the field's response, spin-polarised): 4.8 min on 16 vCPUs (Intel Xeon).", "phono3py and FourPhonon, phonon Boltzmann transport with three-phonon scattering and randomly sampled four-phonon processes, after a fit of force constants to given forces (10 atoms, 1,089 three-phonon q-points): 4.1 min on 16 vCPUs (Intel Xeon).", "Together these used 40 vCPU-hours."]}}